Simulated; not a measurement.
{"formula": "Na2Ba3Cr4F20", "space_group": "P2_1/c", "property": "relaxed structure and formation energy", "method": {"name": "r²SCAN+U (U = 1 eV on Cr)", "program": "dft", "known_error": "On oxides and halides with a U in our tests, it missed measured formation enthalpies by 0.03 eV per atom and volumes by 1% on average. Its competing phases and elements may have used any of our builds. Put on one zero, their energies agreed within 0.13 meV per atom in nine of ten, but about one magnetic run in fifty ended in another state."}, "notes": ["A learned potential took the relaxation's first steps, and DFT finished it. No distortion of lower symmetry was looked for, except any that an order of spins or orbitals brings, so the crystal may be unstable against one.", "The hull is built from a list of measured and predicted phases of these elements, in the same method. Most of those were relaxed by a learned potential and then loosely by DFT, which in a few left the potential's cell as it was.", "The energies of the metals with a U, and of O₂, F₂ and Cl₂, each have a shift that is fitted to measured formation enthalpies.", "In our tests on fluorides of Cr and Co, the method favoured the metal's higher valence by about 0.2 eV per metal atom, which bears on the energy above the hull.", "A label such as Ba1 counts that element's sites, in the structure's order.", "The formation energy is relative to bcc Na, bcc Ba, Cr's fitted energy and F₂'s fitted energy.", "Our list of phases has no other structure of this formula, so none was compared.", "In our tests on five chlorides and bromides, the gap in r²SCAN with a U was up to 1.5 eV too narrow. We have tested no fluoride, whose gap may be several eV too narrow.", "r²SCAN+U can choose the wrong magnetic order, or give one to a crystal that really has none."], "caution": "Some of these results are doubtful; see the notes after them.", "structure": {"cell": {"a": 5.408, "b": 20.694, "c": 9.007, "beta": 126.14}, "sites": [["Na", "4e", 0.2006, 0.0904, 0.7229], ["Ba", "2a", 0, 0, 0], ["Ba", "4e", 0.0282, 0.223, 0.0036], ["Cr", "4e", 0.3122, 0.6034, 0.2897], ["Cr", "4e", 0.5011, 0.6382, 0.9702], ["F", "4e", 0.1022, 0.0981, 0.4355], ["F", "4e", 0.1167, 0.6781, 0.8615], ["F", "4e", 0.1681, 0.6117, 0.4352], ["F", "4e", 0.2795, 0.1076, -0.0052], ["F", "4e", 0.3018, 0.5671, 0.8094], ["F", "4e", 0.2994, 0.2104, 0.3707], ["F", "4e", 0.3174, 0.512, 0.3139], ["F", "4e", 0.3314, 0.6942, 0.2742], ["F", "4e", 0.4622, 0.1782, 0.7054], ["F", "4e", 0.4814, 0.592, 0.1515]], "relaxed_in": "r²SCAN+U (U = 1 eV on Cr)", "before_relaxation": {"source": "a measured one from the Crystallography Open Database", "space_group": "P2_1/c", "cell": {"a": 5.431, "b": 20.668, "c": 9.01, "beta": 126.3}, "sites": [["Na", "4e", 0.2125, 0.0906, 0.7264], ["Ba", "2a", 0, 0, 0], ["Ba", "4e", 0.029, 0.2231, 0.0053], ["Cr", "4e", 0.3071, 0.6035, 0.2879], ["Cr", "4e", 0.4945, 0.6386, 0.9675], ["F", "4e", 0.108, 0.0991, 0.4326], ["F", "4e", 0.1116, 0.678, 0.8566], ["F", "4e", 0.1703, 0.6112, 0.4351], ["F", "4e", 0.2834, 0.1071, 0.0002], ["F", "4e", 0.3063, 0.5677, 0.8072], ["F", "4e", 0.3119, 0.2103, 0.374], ["F", "4e", 0.313, 0.513, 0.3116], ["F", "4e", 0.3228, 0.6935, 0.273], ["F", "4e", 0.4636, 0.1791, 0.7043], ["F", "4e", 0.4646, 0.5934, 0.1447]]}}, "values": {"formation_energy_eV_per_atom": -3.472, "energy_above_hull_meV_per_atom": 0, "band_gap_eV": 3.7, "gap_is_direct": true, "least_direct_gap_eV": 3.7, "density_g_per_cm3": 4.27, "volume_Å3_per_atom": 14.04, "magnetic_order": "ferromagnetic", "kind_of_order_is_decided_in_this_method": false, "net_moment_μB_per_formula_unit": 12.0, "dimensions_of_bonding": 3, "is_polar": false, "nearest_neighbours_Å": {"Cr–F": 1.89, "Na–F": 2.22, "Ba–F": 2.64}, "neighbours": {"Na": "8 F at 2.22 to 2.99 Å [1 more F at 3.21 Å]", "Ba1": "12 F (6 at 2.64 to 2.71 and 6 at 3.03 to 3.31 Å)", "Ba2": "10 F at 2.69 to 3.04 Å [2 more F at 3.57 to 3.65 Å]", "Cr1 and Cr2": "6 F at 1.89 to 1.97 Å [CrF₆ octahedron, angles 85 to 94°]", "F1": "2 Cr at 1.95 and 1.97 Å (136° apart) and 1 Na at 2.32 Å", "F2, F4 and F9": "1 Cr at 1.89 to 1.90 Å, 1 Na at 2.25 to 2.36 Å and 2 Ba at 2.71 to 3.04 Å", "F3, F6 and F8": "1 Cr at 1.89 to 1.90 Å and 2 Ba at 2.67 to 2.86 Å", "F5": "1 Cr at 1.89 Å, 2 Na at 2.60 and 2.91 Å and 1 Ba at 2.64 Å", "F7": "1 Cr at 1.90 Å, 1 Na at 2.22 Å and 2 Ba at 3.03 and 3.04 Å", "F10": "2 Cr at 1.95 Å (139° apart) and 1 Ba at 3.31 Å"}, "shortest_distances_of_other_pairs_Å": {"Na–Cr": 3.15, "Cr–Cr": 3.63, "Ba–Cr": 3.7, "Na–Ba": 3.76}, "lowest_mixture_of_other_formulas": [{"formula": "BaCrF5", "space_group": "P2_12_12_1", "share_of_atoms": 0.603, "formation_energy_eV_per_atom": -3.615, "structure_is_from": "the Materials Project"}, {"formula": "NaBaCr2F9", "space_group": "P2_1/c", "share_of_atoms": 0.224, "formation_energy_eV_per_atom": -3.373, "structure_is_from": "the Materials Project"}, {"formula": "Na3CrF6", "space_group": "P2_1/c", "share_of_atoms": 0.172, "formation_energy_eV_per_atom": -3.083, "structure_is_from": "the Materials Project"}], "energy_above_that_mixture_meV_per_atom": -3}, "measured": ["Measured at an unlisted temperature: a = 5.431 Å, b = 20.668 Å, c = 9.010 Å and β = 126.30° (Acta Crystallographica C 41, 1696, 1985; COD 1000338). The relaxed volume is 0.1% smaller. In the measured cell, the relaxed fractional coordinates put every atom within 0.08 Å of its measured place.", "Measured: volume 14.05 Å³/atom (diffraction)."], "notes_on_the_results": {"notes": ["The lowest orders that were compared lie within 1 meV per magnetic atom of each other, so in this method the crystal would order only below about 10 K, if at all, unless other pairs of spins couple more strongly.", "Through its 8 F, Na shares faces with 2 Ba and 1 Cr, edges with 3 Ba and 2 Cr, and corners with 2 Na and 2 Cr. Through its 12 F, Ba1 shares faces with 4 Na and 2 Cr, edges with 4 Ba and 2 Cr, and corners with 4 Cr. Through its 10 F, Ba2 shares edges with 3 Na, 5 Ba and 3 Cr, and corners with 4 Cr. Through its 6 F, Cr1 shares a face with 1 Ba, edges with 1 Na and 2 Ba, and corners with 2 Na, 2 Ba and 2 Cr (Cr–F–Cr 136 to 139°). Through its 6 F, Cr2 shares a face with 1 Na, edges with 1 Na and 2 Ba, and corners with 4 Ba and 2 Cr (Cr–F–Cr 136 to 139°).", "The relaxed crystal is itself among the listed phases, one from the Materials Project, and the Materials Project or the COD lists a sample in its space group.", "The magnetic order is undecided, since the lowest states are too close to rank with confidence.", "Occupations of the d shells' natural orbitals, out of 1 for each spin, with U = 1 eV on Cr: Cr1, majority 0.98 × 2, 0.97, 0.25, 0.23 and minority 0.20, 0.19, 0.09 × 2, 0.08; Cr2, majority 0.98 × 2, 0.97, 0.25, 0.23 and minority 0.20, 0.19, 0.09 × 2, 0.08.", "The band gap is direct, at Γ. Both edges of the gap belong to the majority spin."]}, "run_times": {"relaxation_and_ground_state": ["The learned potential PET-OMat, first guess at the structure, which DFT may not use (58 atoms): 11 s on 4 vCPUs (Intel Xeon).", "r²SCAN+U single point, 58 runs: from 12 s (58 atoms, 12 k-points, light settings) to 92 s (58 atoms, 48 k-points, spin-polarised) on 16 vCPUs (AMD EPYC), summing to 33 min.", "r²SCAN+U relaxation (58 atoms, 12 k-points, spin-polarised, 5 steps): 40 s on 16 vCPUs (AMD EPYC).", "r²SCAN+U single point with band energies, 2 runs (58 atoms, 48 k-points, spin-polarised): 69 s (bands at 10 k-points) and 2.9 min (bands at 44 k-points) on 16 vCPUs (AMD EPYC).", "Together these used 10 vCPU-hours."]}}